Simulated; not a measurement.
{"formula": "La4COS2", "space_group": "P2/m", "property": "optical response and colour of a metal", "method": {"name": "r²SCAN", "program": "dft", "known_error": "In our tests on 21 metals, its reflectance near 633 nm missed the measured one by 4 percentage points in the median, but by 19 to 28 in copper, TiN and AuAl₂, and in an earlier test by 38 in VN."}, "notes": ["The spectrum is that of independent particles, without local fields or spin–orbit coupling. The free electrons' damping isn't calculated, but taken as 0.1 eV. The transitions between bands are smeared by 0.1 eV, and their lifetimes, which would smooth peaks and dips, are left out.", "A reflectance is a flat surface's at normal incidence, and the colour is that of its mirror reflection in daylight. They and ε are means over polarisations. The film is free-standing and has that mean ε, and the sunlight is AM1.5G. The sphere is far smaller than the wavelength, and a value for a range is a mean over photon energy. The dip is the lowest clear local minimum from 390 to 750 nm, and its place is only rough.", "r²SCAN misplaces the f levels of La, so the transitions from or to them are unreliable.", "The lowest plasmon is taken as the first energy at which ε₁ rises through zero with an ε₂ under 2, or under 5 if that zero is sharp. The strongest peak of energy loss can lie far higher. Over 8 eV ε₁ often grazes zero, so the plasmon can be many eV wide, and another zero could have counted. Its energy hasn't been tested against measurement."], "structure": {"cell": {"a": 6.759, "b": 3.946, "c": 7.046, "beta": 108.63}, "sites": [["La", "2m", 0.2556, 0, 0.7827], ["La", "2n", 0.239, 0.5, 0.2166], ["C", "1a", 0, 0, 0], ["O", "1e", 0.5, 0.5, 0], ["S", "1f", 0, 0.5, 0.5], ["S", "1g", 0.5, 0, 0.5]], "relaxed_in": "r²SCAN", "starting_structure": "a calculated one from the Alexandria database"}, "values": {"unscreened_plasma_energy_of_free_electrons_eV": 3.63, "least_unscreened_plasma_energy_over_polarisations_eV": 3.47, "polarisation_of_plasmon_and_onset": "in the direction in which the crystal conducts best", "lowest_plasmon_eV": 11.86, "interband_onset_eV": null, "reflectance_percent": {"450 nm": 18, "550 nm": 17, "633 nm": 25, "650 nm": 25}, "permittivity_at_633_nm": {"ε1": 1.2, "ε2": 4.3}, "dip_in_reflectance": {"wavelength_nm": 540, "reflectance_percent": 17}, "interband_ε2": {"0.5 eV": 24, "0.75 eV": 14, "1 eV": 6.4, "1.25 eV": 3.3, "1.5 eV": 3.0, "2 eV": 4.0, "3 eV": 3.1, "5 eV": 4.3}, "colour_CIELAB": {"L*": 50, "a*": 8, "b*": 1, "C*": 8}, "sunlight_absorbed_by_an_opaque_piece_percent": 60, "daylight_through_a_10_nm_film_percent": 70, "width_of_hyperbolic_range_eV": 0.0, "absorption_of_a_small_sphere_in_water_um2_per_um3": {"400 to 700 nm": 17, "700 to 1350 nm": 21}, "mean_interband_ε2_from_800_to_2500_nm": 8.9}, "ground_state": {"method": "r²SCAN", "program": "dft", "energy_above_hull_meV_per_atom": 44, "magnetic_order": "none"}, "notes_on_the_results": {"notes": ["The free electrons' plasma energy is 3.63 eV (3.9 at 7° from a, 3.5 nearly perpendicular to the ab plane and 3.5 along b). The plasmon is given for light polarised in the direction in which the crystal conducts best. That polarisation's ε₁ first rises through zero at 1.55 eV, but with an ε₂ of 3.2 that is too damped to count as a plasmon. With such a loss a zero counts only if its width is under a fifth of its energy, and this one's width is 0.41 eV. The lowest zero that is sharp, or has little loss, is the plasmon at 11.86 eV.", "Up to 8 eV, the mean ε₂ of the transitions between bands has local peaks of 4.6 at 1.8 eV and 8.3 at 6.0 eV. For light polarised in the direction in which the crystal conducts best, the ε₂ of the transitions between bands is already over 1 at 0.3 eV, the lowest energy that is looked at, so no onset is given. A clear window, in which it stays under 1 just above the plasmon, is looked for only where the plasmon lies under 5 eV.", "At 633 nm, depending on the polarisation, the reflectance runs from 21 to 28%, a contrast of 7 points.", "Between 0.5 and 5 eV, a small sphere of it in water absorbs with its most prominent peak at 1.37 eV, where its cross-section for each volume is 42 μm² per μm³ and ε is −3.3 + 3.3i for the polarisation that absorbs most. The sphere's plasmon needs ε₁ near −3.5 and a small ε₂.", "From 6.99 eV to 7.43 eV, ε₁ is negative for one polarisation and positive for another, and that is the widest of several such stretches. But to count as hyperbolic it has to be larger in size than ε₂ in both, and no such range is 0.05 eV wide. Within that stretch it comes nearest at 7.33 eV, where ε is −0.43 + 6.9i at 6° from c and 0.49 + 7.2i nearly perpendicular to the bc plane."]}, "run_times": {"this_property": ["r²SCAN single point with independent-particle optics (8 atoms, 336 k-points, 168-point k-mesh for the optics, 133 bands, k·p interpolation between the k-points): 1.7 min on 4 vCPUs (Intel Xeon)."]}}